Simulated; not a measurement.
{"formula": "ZrNi6Ge6", "space_group": "P6/mmm", "property": "optical response and colour of a metal", "method": {"name": "r²SCAN", "program": "dft", "known_error": "In our tests on 21 metals, its reflectance near 633 nm missed the measured one by 4 percentage points in the median, but by 19 to 28 in copper, TiN and AuAl₂, and in an earlier test by 38 in VN."}, "notes": ["The spectrum is that of independent particles, without local fields or spin–orbit coupling. The free electrons' damping isn't calculated, but taken as 0.1 eV. The transitions between bands are smeared by 0.1 eV, and their lifetimes, which would smooth peaks and dips, are left out.", "A reflectance is a flat surface's at normal incidence, and the colour is that of its mirror reflection in daylight. They and ε are means over polarisations. The film is free-standing and has that mean ε, and the sunlight is AM1.5G. The sphere is far smaller than the wavelength, and a value for a range is a mean over photon energy.", "The lowest plasmon is taken as the first energy at which ε₁ rises through zero with an ε₂ under 2, or under 5 if that zero is sharp. The strongest peak of energy loss can lie far higher. Over 8 eV ε₁ often grazes zero, so the plasmon can be many eV wide, and another zero could have counted. Its energy hasn't been tested against measurement."], "structure": {"cell": {"a": 5.076, "c": 7.739}, "sites": [["Zr", "1a", 0, 0, 0], ["Ni", "6i", 0.5, 0, 0.2502], ["Ge", "2c", "1/3", "2/3", 0], ["Ge", "2d", "1/3", "2/3", 0.5], ["Ge", "2e", 0, 0, 0.3407]], "relaxed_in": "r²SCAN", "starting_structure": "a guess, made by putting other elements into another crystal's structure, and relaxing or resizing it with learned potentials"}, "values": {"unscreened_plasma_energy_of_free_electrons_eV": 3.72, "least_unscreened_plasma_energy_over_polarisations_eV": 2.99, "polarisation_of_plasmon_and_onset": "along c", "lowest_plasmon_eV": 18.81, "interband_onset_eV": null, "reflectance_percent": {"450 nm": 44, "550 nm": 53, "633 nm": 53, "650 nm": 53}, "permittivity_at_633_nm": {"ε1": 6.1, "ε2": 24}, "interband_ε2": {"0.5 eV": 40, "0.75 eV": 23, "1 eV": 20, "1.25 eV": 27, "1.5 eV": 23, "2 eV": 23, "3 eV": 14, "5 eV": 15}, "colour_CIELAB": {"L*": 78, "a*": -3, "b*": 7, "C*": 8}, "sunlight_absorbed_by_an_opaque_piece_percent": 46, "daylight_through_a_10_nm_film_percent": 21, "width_of_hyperbolic_range_eV": 0.0, "absorption_of_a_small_sphere_in_water_um2_per_um3": {"400 to 700 nm": 13, "700 to 1350 nm": 4.8}, "mean_interband_ε2_from_800_to_2500_nm": 25}, "ground_state": {"method": "r²SCAN", "program": "dft", "energy_above_hull_meV_per_atom": 70, "magnetic_order": "none"}, "notes_on_the_results": {"notes": ["The free electrons' plasma energy is 3.72 eV (3.0 across c and 4.9 along c). The plasmon is given for light polarised along c, where the crystal conducts best. That polarisation's ε₁ first rises through zero at 1.19 eV, but with an ε₂ of 23 that is too damped to count as a plasmon. The lowest zero that is sharp, or has little loss, is the plasmon at 18.81 eV.", "Up to 8 eV, the mean ε₂ of the transitions between bands has a local peak of 27 at 1.2 eV. For light polarised along c, the ε₂ of the transitions between bands is already over 1 at 0.3 eV, the lowest energy that is looked at, so no onset is given. A clear window, in which it stays under 1 just above the plasmon, is looked for only where the plasmon lies under 5 eV.", "At 633 nm, depending on the polarisation, it reflects 51% across c and 56% along c, a contrast of 5 points.", "The absorption of a small sphere of it in water has no strong, clear peak between 0.5 and 5 eV, but rises to 34 μm² per μm³ by 5 eV. The sphere's plasmon needs ε₁ near −3.5 and a small ε₂.", "From 2.17 eV to 2.77 eV, ε₁ is negative for one polarisation and positive for another, and that is the widest of several such stretches. But to count as hyperbolic it has to be larger in size than ε₂ in both, and no such range is 0.05 eV wide. Within that stretch it comes nearest at 2.68 eV, where ε is 3.3 + 15i across c and −2.7 + 12i along c."]}, "run_times": {"this_property": ["r²SCAN single point with independent-particle optics (13 atoms, 486 k-points, 194 bands, k·p interpolation between the k-points): 3.0 min on 4 vCPUs (Intel Xeon)."]}}